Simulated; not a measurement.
{"formula": "C6H4Cu2N4S2", "space_group": "P2_1/c", "property": "Bader charges", "method": {"name": "r²SCAN+rVV10, with Bader's analysis of the density", "program": "our DFT code", "known_error": "In our tests on over 100 crystals, our DFT code's and VASP's mean charges of an element differed by 0.01 e in the median, and by about 0.3 e at most, in perchlorates, where our DFT code's match a calculation with all the electrons."}, "notes": ["Sites are numbered by element in the order of the structure's list, and are given only where an element's atoms differ by 0.05 e or more.", "A Bader charge is not an oxidation state: in a salt it's usually smaller, and in an alloy it also counts how the atoms share the space.", "Our own script averages the atoms' charges, and gives any maximum of the density on a bond between two like atoms of a non-metal or metalloid to those atoms.", "The remaining notes are on the crystal's structure and ground state.", "r²SCAN+rVV10 puts Cu's and Ag's filled d levels too high, so such a compound's gap is typically 0.6 to 1.1 eV too narrow, and can close."], "values": {"mean_charges_e": {"Cu": 0.71, "C": 0.55, "N": -1.35, "H": 0.11, "S": 0.13}, "charges_of_unlike_sites_e": {"N1": -1.41, "N2": -1.29}, "mean_basin_volumes_Å3": {"Cu": 13.6, "C": 10.1, "N": 16.5, "H": 6.2, "S": 24.4}}, "structure": {"cell": {"a": 5.729, "b": 13.639, "c": 6.394, "beta": 113.13}, "sites": [["Cu", "4e", 0.1814, 0.1785, 0.1295], ["C", "4e", 0.2498, 0.5034, 0.8814], ["C", "4e", 0.3729, 0.5753, 0.0383], ["C", "4e", 0.3979, 0.6705, 0.5586], ["N", "4e", 0.1757, 0.6681, 0.4734], ["N", "4e", 0.3751, 0.0725, 0.3419], ["H", "4e", 0.0464, 0.5064, 0.7845], ["H", "4e", 0.2692, 0.6365, 0.0685], ["S", "4e", 0.29, 0.1734, 0.8188]], "relaxed_in": "r²SCAN+rVV10", "starting_structure": "a measured one from the Crystallography Open Database"}, "ground_state": {"method": "r²SCAN+rVV10", "program": "our DFT code", "energy_above_hull_meV_per_atom": 268, "magnetic_order": "none"}, "run_times": {"this_property": ["Our DFT code, r²SCAN+rVV10 single point with Bader charges (36 atoms, 96 k-points): 36 s on 16 vCPUs (AMD EPYC)."]}}